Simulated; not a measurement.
{"formula": "GdRhSi3", "space_group": "I4mm", "property": "magnetic moments under pressure", "method": {"name": "r²SCAN, from cells of slightly less and more volume with the shape and atoms relaxed, at 0 K", "program": "dft", "known_error": "In our tests of r²SCAN on three strongly magnetic metals, the net moment's fall with pressure was within 12% of the measured one in two of them, but three times too small in YFe₂, and in 29 crystals whose d ln m/d ln V was 1 or more, another meta-GGA found no magnetic order in half, and typically differed by a factor of two in the rest."}, "notes": ["The remaining notes are on the crystal's structure and ground state.", "r²SCAN can choose the wrong magnetic order in a metal."], "structure": {"cell": {"a": 4.169, "c": 9.785}, "sites": [["Gd", "2a", 0, 0, 0], ["Rh", "2a", 0, 0, 0.3446], ["Si", "2a", 0, 0, 0.5826], ["Si", "4b", 0, 0.5, 0.2336]], "relaxed_in": "r²SCAN", "starting_structure": "a calculated one from the Open Quantum Materials Database"}, "values": {"log_moment_slope_with_log_volume": 0.0, "hydrostatic_bulk_modulus_GPa": 128}, "ground_state": {"method": "r²SCAN", "program": "dft", "energy_above_hull_meV_per_atom": 0, "magnetic_order": "antiferromagnetic"}, "notes_on_the_results": {"notes": ["With 2% less and more volume (steps of 0.02 in ln V), and the shape and atoms relaxed, in the same magnetic order, the pressure changes by +2.68 and −2.45 GPa, which is a bulk modulus of 128 GPa. Each 1% of volume changes a by 0.37% and c by 0.26%.", "The integral of the spin density's size, which is 1.47 μB per atom, changes by −0.01% when squeezed and by +0.01% when stretched, so d ln m/d ln V is 0.00."]}, "run_times": {"this_property": ["r²SCAN relaxation in a fixed cell, 5 runs (10 atoms, 576 k-points, spin-polarised): from 21 s (3 steps) to 24 s (2 steps) on 16 vCPUs (AMD EPYC), summing to 1.9 min."]}}